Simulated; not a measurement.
{"material": "amorphous Tb₀.₈Ge₀.₂O₁.₁₆N₀.₂₉ on 4H-SiC", "family": "amorphous insulators on GaN and silicon carbide", "design": {"channel": "4H-SiC", "host": "Tb", "guest": "Ge", "share": 0.2, "nitrogen": 0.2}, "what": "one cell of amorphous Tb₀.₈Ge₀.₂O₁.₁₆N₀.₂₉", "formula": "Tb32Ge8N12O46", "method": "Quenched from the melt with the learned potential PET-MAD, which also gave the vibrations, and relaxed with its cell in r²SCAN (our DFT code). The gap with vibrations is from one snapshot, so its difference from the gap at rest is noisy. A gap is at Γ. It passes over one filled level for every 20 anions, and up to as many empty ones that are spread over fewer than ten atoms. The optical permittivity is from r²SCAN in VASP.", "check_against_measurements": {"summary": "Barriers for holes were compared with 18 photoemission values from three groups, mostly of simple oxides on GaN. A change of insulator within one group's values was 0.63 eV off, against 1.03 eV for predicting no change, but among the metal oxides alone it was hardly better than predicting no change. Barriers for electrons failed the same check (1.6 eV off, no better than no change), and oxynitrides, the interface's own dipole and the other properties are unchecked.", "properties": {"barrier for holes": {"bar": "missed, with an error in a change of 0.63 eV, where 0.5 was allowed and predicting no change gives 1.03", "least_change_taken_as_resolved": "0.65 eV"}}, "failed": {"barrier for electrons": "an error in a change of 1.63 eV, against a bar of 0.50 and 1.60 for predicting no change"}}, "known_limit": "Against 12 measured cases on GaN and SiC, ten of this method's conduction edges were within about 0.8 eV, as often high as low. MgO's was about 3 eV too low, and that of an oxide of Al and Ti 1.5 eV too high. So a change in the barrier for electrons between insulators was no better than predicting none. Where our DFT code holds a lanthanide's 4f shell in the core, it uses pslibrary's PAW files with an added f projector. That projector was set by agreement with VASP, so a repeat in VASP isn't wholly independent.", "caveats": ["The learned potential treated Tb as Y. DFT has Tb with its 4f shell in the core, so the edges leave out any 4f levels.", "By our own rule, a cell is partly crystallised if its cations' strongest Bragg peak is over half a perfect crystal's. Glassy ones have 0.15 to 0.4 of it, and some lie between.", "The hybrid's gaps of these glasses can miss those of real films by about 2 eV either way. Silica's is 9.9 eV against a measured 8.9 (Afanas'ev and Stesmans, 2000), and MgO's barriers on GaN are 2.3 eV for holes and 0.1 for electrons, against a measured 1.2 and 2.8 (Supardan and colleagues, 2019)."], "quench_ps": 13.8, "partly_crystallised": false, "density_g_cm3": 7.247, "optical_permittivity_zz": 4.129, "gap_ev": {"r2scan": 2.971, "hse06": 3.806, "dielectric_dependent_pbe0": 4.467, "dielectric_dependent_pbe0_with_vibrations": 4.224}, "cations": {"Ge": {"anions_around": 4.125, "median_bond_angstrom": 1.82}, "Tb": {"anions_around": 6.0, "median_bond_angstrom": 2.316}}, "largest_force_left_ev_angstrom": 0.054, "structure_from_learned_potential": {"lattice_angstrom": [[11.503, 0.0, 0.0], [0.0, 11.503, 0.0], [0.0, 0.0, 11.503]], "sites_fractional": [["N", 0.7059, 0.3126, 0.6886], ["Tb", 0.3533, 0.8403, 0.4704], ["Tb", 0.0325, 0.1416, 0.2098], ["Tb", 0.8096, 0.1813, 0.3939], ["O", 0.4467, 0.6088, 0.0455], ["O", 0.9388, 0.0281, 0.034], ["Tb", 0.6093, 0.3981, 0.3094], ["Tb", 0.0713, 0.312, 0.4819], ["Ge", 0.6295, 0.1893, 0.6075], ["Tb", 0.8591, 0.9759, 0.8569], ["O", 0.7014, 0.0249, 0.9964], ["N", 0.2892, 0.7235, 0.7693], ["Tb", 0.3061, 0.1735, 0.6929], ["Tb", 0.6058, 0.1604, 0.1101], ["O", 0.8928, 0.0338, 0.3034], ["O", 0.8028, 0.7728, 0.4976], ["O", 0.4615, 0.8276, 0.1502], ["O", 0.1267, 0.2348, 0.6572], ["Tb", 0.6405, 0.6321, 0.0732], ["O", 0.9115, 0.2123, 0.5471], ["Tb", 0.5692, 0.0406, 0.8496], ["Ge", 0.6631, 0.4206, 0.5753], ["O", 0.4394, 0.9, 0.8628], ["O", 0.8044, 0.566, 0.2024], ["N", 0.5573, 0.812, 0.3999], ["Tb", 0.8967, 0.3321, 0.7211], ["O", 0.1491, 0.7835, 0.5042], ["O", 0.9748, 0.8026, 0.8755], ["N", 0.6031, 0.301, 0.4786], ["Tb", 0.0795, 0.1419, 0.9305], ["O", 0.6161, 0.0158, 0.2453], ["O", 0.1028, 0.0565, 0.4609], ["Tb", 0.8082, 0.9446, 0.1533], ["O", 0.6117, 0.4855, 0.9211], ["N", 0.3316, 0.2184, 0.4847], ["O", 0.3069, 0.3145, 0.0717], ["Tb", 0.3083, 0.9484, 0.1706], ["O", 0.2333, 0.4976, 0.2276], ["O", 0.4273, 0.4555, 0.3539], ["N", 0.5065, 0.163, 0.7012], ["Tb", 0.3958, 0.3991, 0.5339], ["Tb", 0.8813, 0.3892, 0.1375], ["O", 0.5862, 0.5763, 0.2453], ["Tb", 0.3647, 0.7451, 0.9572], ["O", 0.9213, 0.1549, 0.8042], ["Ge", 0.5677, 0.8658, 0.2554], ["O", 0.7881, 0.6349, 0.9559], ["O", 0.0485, 0.644, 0.6982], ["Ge", 0.3735, 0.1988, 0.9939], ["O", 0.1331, 0.5074, 0.885], ["O", 0.2685, 0.1665, 0.8865], ["Tb", 0.0644, 0.8728, 0.0296], ["N", 0.8266, 0.5286, 0.7397], ["O", 0.4834, 0.838, 0.6242], ["O", 0.1545, 0.0379, 0.099], ["O", 0.3006, 0.7257, 0.3343], ["N", 0.9724, 0.652, 0.3662], ["O", 0.1819, 0.2068, 0.3055], ["Tb", 0.1621, 0.6161, 0.3967], ["N", 0.9453, 0.8037, 0.1662], ["O", 0.2816, 0.9561, 0.6579], ["N", 0.5198, 0.224, 0.9454], ["O", 0.2326, 0.7999, 0.0681], ["O", 0.7304, 0.5138, 0.471], ["Tb", 0.0151, 0.0835, 0.6422], ["Tb", 0.8998, 0.6016, 0.5767], ["Tb", 0.6656, 0.8887, 0.5708], ["Tb", 0.324, 0.3244, 0.2623], ["N", 0.3416, 0.9997, 0.36], ["Ge", 0.3744, 0.8523, 0.7294], ["Tb", 0.5055, 0.1206, 0.3965], ["O", 0.7316, 0.2821, 0.2054], ["Ge", 0.9421, 0.653, 0.2093], ["O", 0.4992, 0.2473, 0.2521], ["Tb", 0.1582, 0.4405, 0.0565], ["O", 0.961, 0.9067, 0.6112], ["Ge", 0.2416, 0.1071, 0.4158], ["Tb", 0.1092, 0.8262, 0.7055], ["O", 0.7061, 0.9573, 0.7495], ["Tb", 0.9682, 0.616, 0.8774], ["N", 0.671, 0.0734, 0.5055], ["O", 0.0089, 0.5525, 0.1054], ["O", 0.3438, 0.3763, 0.7254], ["O", 0.2213, 0.4853, 0.5236], ["O", 0.0816, 0.9921, 0.8174], ["O", 0.9523, 0.2911, 0.3111], ["Tb", 0.9827, 0.8587, 0.43], ["O", 0.0395, 0.2852, 0.073], ["O", 0.8513, 0.4001, 0.9412], ["O", 0.4096, 0.0827, 0.0897], ["Tb", 0.5227, 0.3579, 0.801], ["Tb", 0.3988, 0.6116, 0.2303], ["Ge", 0.7543, 0.5042, 0.8747], ["O", 0.5384, 0.4845, 0.6361], ["Tb", 0.7178, 0.6748, 0.3567], ["O", 0.9802, 0.4351, 0.5771], ["O", 0.6913, 0.7922, 0.1883], ["Tb", 0.2139, 0.5384, 0.7186]]}, "structure_after_r2scan": {"lattice_angstrom": [[12.062, 0.249, 0.1], [0.249, 11.173, 0.08], [0.1, 0.08, 11.178]], "sites_fractional": [["N", 0.6978, 0.3036, 0.7052], ["Tb", 0.3876, 0.8566, 0.4707], ["Tb", 0.0422, 0.1278, 0.2506], ["Tb", 0.8008, 0.1994, 0.4008], ["O", 0.4352, 0.6027, 0.0244], ["O", 0.9401, 0.0038, 0.0296], ["Tb", 0.6129, 0.4141, 0.3059], ["Tb", 0.0523, 0.354, 0.4555], ["Ge", 0.6341, 0.1865, 0.6152], ["Tb", 0.8592, 0.9703, 0.8413], ["O", 0.7032, 0.0378, 0.992], ["N", 0.2735, 0.7165, 0.728], ["Tb", 0.3245, 0.1643, 0.6965], ["Tb", 0.6074, 0.1801, 0.1017], ["O", 0.8727, 0.0434, 0.2977], ["O", 0.8063, 0.7622, 0.4909], ["O", 0.4716, 0.8197, 0.1475], ["O", 0.1767, 0.1833, 0.5688], ["Tb", 0.607, 0.6648, 0.0351], ["O", 0.9155, 0.2424, 0.5458], ["Tb", 0.5544, 0.0167, 0.8641], ["Ge", 0.6748, 0.438, 0.592], ["O", 0.4251, 0.8576, 0.8712], ["O", 0.8141, 0.5521, 0.2163], ["N", 0.5666, 0.8293, 0.3943], ["Tb", 0.8836, 0.3278, 0.7307], ["O", 0.067, 0.7535, 0.5146], ["O", 0.9986, 0.8071, 0.9012], ["N", 0.6183, 0.3027, 0.4822], ["Tb", 0.0827, 0.1162, 0.9407], ["O", 0.6154, 0.0268, 0.2335], ["O", 0.0612, 0.0335, 0.4273], ["Tb", 0.7993, 0.9579, 0.1475], ["O", 0.6253, 0.4954, 0.9126], ["N", 0.3708, 0.2443, 0.4733], ["O", 0.2993, 0.2974, 0.092], ["Tb", 0.3083, 0.9337, 0.179], ["O", 0.2413, 0.5142, 0.2245], ["O", 0.4377, 0.4832, 0.3511], ["N", 0.5112, 0.1472, 0.7033], ["Tb", 0.4061, 0.4265, 0.5404], ["Tb", 0.8811, 0.3784, 0.1282], ["O", 0.5875, 0.5926, 0.2135], ["Tb", 0.3032, 0.6906, 0.9337], ["O", 0.935, 0.1516, 0.8054], ["Ge", 0.5728, 0.8759, 0.2417], ["O", 0.7772, 0.6673, 0.9176], ["O", 0.0243, 0.6383, 0.7296], ["Ge", 0.3661, 0.1898, 0.999], ["O", 0.1667, 0.5461, 0.9133], ["O", 0.2625, 0.165, 0.8912], ["Tb", 0.0575, 0.8473, 0.0816], ["N", 0.7813, 0.5258, 0.6838], ["O", 0.4991, 0.8119, 0.6332], ["O", 0.1455, 0.0169, 0.1176], ["O", 0.3021, 0.7582, 0.3364], ["N", 0.9992, 0.5445, 0.3828], ["O", 0.1761, 0.2396, 0.3315], ["Tb", 0.1682, 0.6343, 0.3917], ["N", 0.9463, 0.7802, 0.2369], ["O", 0.3209, 0.9588, 0.6416], ["N", 0.5012, 0.2263, 0.9476], ["O", 0.2303, 0.7771, 0.0874], ["O", 0.7117, 0.5143, 0.4514], ["Tb", 0.0254, 0.0902, 0.6242], ["Tb", 0.9226, 0.6116, 0.5699], ["Tb", 0.6701, 0.8765, 0.5845], ["Tb", 0.3359, 0.3399, 0.2798], ["N", 0.3396, 0.024, 0.3642], ["Ge", 0.3778, 0.8314, 0.7248], ["Tb", 0.5188, 0.1298, 0.4], ["O", 0.7318, 0.2887, 0.1968], ["Ge", 0.9464, 0.6154, 0.2464], ["O", 0.5056, 0.2616, 0.2486], ["Tb", 0.16, 0.4305, 0.0711], ["O", 0.9325, 0.9253, 0.6449], ["Ge", 0.2602, 0.1456, 0.4365], ["Tb", 0.0958, 0.8187, 0.7094], ["O", 0.6958, 0.9336, 0.7692], ["Tb", 0.9686, 0.6169, 0.9131], ["N", 0.687, 0.0661, 0.5135], ["O", 0.0066, 0.5497, 0.108], ["O", 0.3387, 0.3764, 0.7267], ["O", 0.2272, 0.4965, 0.5129], ["O", 0.1133, 0.0034, 0.7811], ["O", 0.944, 0.2925, 0.3002], ["Tb", 0.9463, 0.8848, 0.4306], ["O", 0.0402, 0.2791, 0.0633], ["O", 0.8645, 0.4392, 0.9111], ["O", 0.4079, 0.0555, 0.0737], ["Tb", 0.522, 0.3639, 0.8068], ["Tb", 0.3986, 0.6308, 0.2186], ["Ge", 0.7502, 0.5323, 0.8417], ["O", 0.5424, 0.4939, 0.6439], ["Tb", 0.7128, 0.6792, 0.342], ["O", 0.0292, 0.4228, 0.6422], ["O", 0.692, 0.8016, 0.1668], ["Tb", 0.1833, 0.5117, 0.7097]]}, "run_times": ["r²SCAN and HSE06 on the channel's crystal in our DFT code (8 atoms): 8 s on 16 vCPUs (Intel Xeon).", "melt, quench and vibrations of the glass with PET-MAD, 6 runs (98 atoms): 999 to 2,184 s each on 4 vCPUs (AMD EPYC, Intel Xeon).", "r²SCAN relaxation of the glass in our DFT code, 6 runs (98 atoms): 214 to 774 s each on 16 vCPUs (AMD EPYC, Intel Xeon).", "levels of the glass in our DFT code, once with HSE06 and twice with dielectric-dependent PBE0, 6 runs (98 atoms): 334 to 624 s each on 16 vCPUs (Intel Xeon).", "melt and quench of the insulator on the channel with PET-MAD, 10 runs (277 atoms): 549 to 6,176 s each on 16 vCPUs (AMD EPYC, Intel Xeon).", "r²SCAN relaxation of the stack in our DFT code, 10 runs (373 atoms): 424 to 878 s each on 16 vCPUs (AMD EPYC, Intel Xeon)."]}